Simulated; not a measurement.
{"formula": "Na2PtF6", "space_group": "P321", "property": "Seebeck coefficient against doping and temperature", "of": {"carriers": "holes"}, "method": {"name": "Boltzmann equation at a constant relaxation time, on r²SCAN's bands with spin–orbit coupling", "program": "The DFT code and BoltzTraP2 26.3.1", "known_error": "In our only tests with gaps over 1 eV in r²SCAN, on three oxides and TiCoSb, whose gaps reach 2.2 eV, it fell short of all 14 measured coefficients, typically by a third. Our checks add no k-points between the lines that a note describes, so a value can occasionally be off by several times what they show, above all where many bands cross near an edge, as in a supercell."}, "notes": ["Each mass is that of one parabolic band with as many holes and the same conductivity or Seebeck coefficient.", "The values without an axis are for grains of all orientations side by side.", "While one sign of carrier conducts, the coefficient depends on how the relaxation time changes with energy, and not on its length. The second set of values has scattering in proportion to the density of states, which in doped crystals missed measurements by more, nearly always falling short, and sometimes had the wrong sign.", "Doping only moves the Fermi level in the static crystal's bands, which is crude at 10²¹ per cm³. Phonon drag and polarons are left out, and whether the crystal can be so doped or so heated isn't calculated.", "The remaining notes are on the crystal's structure and ground state.", "In our tests on compounds of Rh, Ir, Pd, Pt or Au with oxygen or a halogen, the gap in r²SCAN was typically 30 to 50% narrower than HSE06's, which may itself be too wide.", "With spin–orbit coupling a gap in r²SCAN is usually too narrow, so it needn't be nearer the real one than the gap without."], "caution": "Some of these results are doubtful; see the notes after them.", "values": {"net_doping_per_cm3": [1e+18, 1e+19, 1e+20, 1e+21], "seebeck_coefficient_microvolt_per_K": {"300 K": [803, 604, 405, 200], "600 K": [810, 612, 413, 208], "900 K": [818, 620, 421, 218]}, "seebeck_coefficient_with_scattering_by_density_of_states_microvolt_per_K": {"300 K": [802, 604, 404, 199], "600 K": [809, 610, 411, 207], "900 K": [821, 623, 424, 221]}, "seebeck_coefficient_by_axis_microvolt_per_K": {"a": {"300 K": [805, 606, 407, 202], "600 K": [811, 612, 414, 209], "900 K": [818, 619, 420, 216]}, "c": {"300 K": [785, 586, 387, 182], "600 K": [803, 605, 406, 202], "900 K": [826, 627, 428, 227]}}, "conductivity_over_relaxation_time_1e18_per_ohm_m_s": {"300 K": [3.8e-05, 0.00038, 0.0038, 0.035], "600 K": [1.9e-05, 0.00019, 0.0019, 0.017], "900 K": [1.2e-05, 0.00012, 0.0012, 0.011]}, "conductivity_over_relaxation_time_by_axis_1e18_per_ohm_m_s": {"a": {"300 K": [5.1e-05, 0.00051, 0.0051, 0.047], "600 K": [2.5e-05, 0.00025, 0.0025, 0.023], "900 K": [1.6e-05, 0.00016, 0.0016, 0.015]}, "c": {"300 K": [1.3e-05, 0.00013, 0.0013, 0.011], "600 K": [5.7e-06, 5.7e-05, 0.00056, 0.0051], "900 K": [3.6e-06, 3.6e-05, 0.00036, 0.0033]}}, "fermi_level_below_the_valence_band_top_eV": {"300 K": [-0.23, -0.17, -0.11, -0.04], "600 K": [-0.47, -0.35, -0.23, -0.11], "900 K": [-0.71, -0.54, -0.36, -0.17]}, "conductivity_mass_in_electron_masses": {"300 K": [740, 740, 740, 810], "600 K": [1500, 1500, 1500, 1600], "900 K": [2300, 2300, 2300, 2500]}, "seebeck_mass_in_electron_masses": {"300 K": [11, 11, 11, 9.6], "600 K": [5.8, 5.8, 5.7, 5.2], "900 K": [4.1, 4.1, 4.1, 3.7]}, "highest_power_factor_over_relaxation_time_1e10_W_per_m_K2_s": {"300 K": 0.14, "600 K": 0.075, "900 K": 0.053}, "doping_at_that_power_factor_per_cm3": {"300 K": 1e+21, "600 K": 1e+21, "900 K": 1e+21}, "seebeck_coefficient_at_that_power_factor_microvolt_per_K": {"300 K": 203, "600 K": 208, "900 K": 218}, "gap_of_these_bands_eV": 3.11}, "structure": {"cell": {"a": 9.301, "c": 5.11}, "sites": [["Na", "3e", 0.3676, 0, 0], ["Na", "3f", 0.7014, 0, 0.5], ["Pt", "1a", 0, 0, 0], ["Pt", "2d", "1/3", "2/3", 0.4967], ["F", "6g", 0.095, 0.2016, 0.2086], ["F", "6g", 0.1348, 0.5849, 0.2821], ["F", "6g", 0.2208, 0.4671, 0.7107]], "relaxed_in": "r²SCAN", "starting_structure": "a calculated one from the Materials Project"}, "ground_state": {"method": "r²SCAN", "program": "dft", "energy_above_hull_meV_per_atom": 0, "magnetic_order": "none"}, "notes_on_the_results": {"notes": ["The holes are so heavy that they may hop rather than move in bands, which the calculation assumes.", "The bands have a gap of 3.11 eV, against a gap of 3.32 eV without spin–orbit coupling.", "Within 0.3 eV of their top, the valence bands have maxima at H (one valley, in one spin–orbit branch), at L (one valley, in one spin–orbit branch), at K (one valley, in one spin–orbit branch, 0.01 eV lower), at M (one valley, in one spin–orbit branch, 0.02 eV lower) and further off at other points. Valleys with a barrier of under 15 meV between them count as one. Where the coupling parts the spins, a valley that is named for a point may lie beside it. Where two bands cross, the interpolation can make the crossing look like a valley.", "The sums count the calculated bands' states within 1.2 eV of the band edges, with BoltzTraP2's limit on the Fermi function's argument (fd._FD_XMAX) set to 60. For the second set, our script finds the mean squared velocity at each energy in bins of 0.005 meV, on up to eight randomly shifted k-meshes.", "BoltzTraP2 interpolated the bands from 121 k-points that symmetry leaves distinct, and misses further points near the edges by about 1 meV. The crystal's lattice planes lie up to 8.1 Å apart, so each k-point near a band edge was put on a line of 16 across the zone, at right angles to those planes. As a check, the sums were repeated with lines of half as many, with other random shifts. That changes the given tables of Seebeck coefficients and conductivities by 2% or less, with a coefficient's size taken as at least 86 μV/K and at most 500.", "The highest power factor is sought among the dopings of 10¹⁷ to 10²¹ per cm³ that give the coefficient the carriers' own sign, and leave the Fermi level within 0.5 eV of the gap. At 600 and 900 K it is still rising at one of those limits."]}, "run_times": {"this_property": ["r²SCAN+SOC single point with band energies, 2 runs (27 atoms, 36 k-points): 76 s (bands at 23 k-points) and 98 s (bands at 28 k-points) on 16 vCPUs (Intel Xeon).", "r²SCAN+SOC single point with band energies (27 atoms, 36 k-points, bands at 104 k-points): 2.9 min on 16 vCPUs (Intel Xeon).", "BoltzTraP2, band interpolation and Boltzmann transport, 2 runs (27 atoms, 30 bands): 48 s (57 irreducible k-points) and 52 s (121 irreducible k-points) on 4 vCPUs (Intel Xeon).", "BoltzTraP2, band interpolation and search for valleys (27 atoms, 30 bands, 23 irreducible k-points): 3 s on 4 vCPUs (AMD EPYC).", "Together these used 99 vCPU-minutes."]}}